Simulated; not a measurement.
{"material": "amorphous Y₂O₃", "nominal_atomic_percent": {"O": 60.0, "Y": 40.0}, "how_its_cells_were_made": "The learned potential PET-MAD-S 1.6 cooled 6 melts of about 100 atoms (starting temperature 3400 to 4200 K) at 85 to 820 K/ps, with its pressure corrected to DFT's, to 45% of their starting temperature, and then to 300 K in a few ps. VASP, in r²SCAN+rVV10 without spin, then relaxed each glass's atoms and volume at 0 K. Springs kept the hot anions from pairing. So fast a quench leaves more disorder than a real glass has, and the composition may really crystallise or unmix.", "remarks": ["Some of these results are doubtful; see the notes after them."], "cell": "Number 1 of 5. One cell's values scatter about the glass's.", "atoms_in_the_cell": {"O": 60, "Y": 40}, "structure": {"method": "A learned potential's quench, last relaxed in r²SCAN+rVV10 by our DFT code.", "cubic_cell_side_angstrom": 11.427, "positions_angstrom": {"O": [[4.52, 7.95, 6.74], [10.04, 5.85, 6.36], [1.7, 8.36, 7.17], [6.08, 0.19, 3.87], [7.19, 4.73, 6.42], [10.89, 8.33, 4.1], [6.02, 8.77, 0.61], [9.41, 0.75, 3.37], [8.3, 6.2, 3.65], [2.21, 1.77, 5.93], [2.25, 0.78, 0.23], [11.04, 3.21, 11.26], [9.9, 6.63, 9.81], [5.67, 10.61, 9.27], [2.23, 9.55, 0.87], [4.6, 5.63, 9.01], [2.45, 11.28, 8.92], [9.38, 3.85, 2.11], [3.5, 8.19, 9.59], [7.61, 10.78, 6.73], [7.2, 7.98, 6.43], [0.01, 7.53, 0.95], [4.32, 5.42, 5.96], [0.36, 10.92, 3.91], [5.92, 2.08, 5.92], [2.49, 2.86, 9.82], [4.01, 3.15, 0.9], [2.4, 8.67, 4.18], [9.35, 2.77, 5.28], [10.99, 10.96, 1.03], [0.65, 1.92, 2.37], [8.44, 1.16, 0.06], [0.19, 8.88, 9.89], [8.56, 6.44, 0.83], [4.74, 10.88, 6.52], [4.01, 2.97, 3.95], [1.68, 5.12, 0.33], [1.98, 4.56, 7.39], [11.4, 0.19, 6.52], [11.0, 0.54, 9.29], [5.56, 5.65, 3.14], [6.78, 2.92, 3.13], [0.42, 3.62, 4.75], [5.99, 5.22, 0.11], [6.8, 7.25, 9.22], [3.58, 0.12, 3.01], [11.38, 5.61, 2.86], [8.4, 3.99, 9.29], [8.56, 9.43, 1.23], [11.01, 3.08, 8.24], [5.33, 2.05, 9.4], [8.61, 9.84, 9.65], [10.21, 8.97, 6.83], [5.41, 8.6, 3.47], [8.15, 9.19, 3.97], [3.64, 7.19, 1.01], [5.26, 0.05, 0.7], [1.32, 6.43, 9.23], [2.64, 5.83, 3.65], [8.48, 1.52, 7.98]], "Y": [[6.35, 1.0, 7.75], [0.84, 10.81, 10.6], [10.07, 4.7, 4.22], [7.08, 9.21, 8.29], [0.94, 4.34, 9.36], [2.38, 4.01, 5.29], [1.21, 1.49, 7.89], [6.04, 6.28, 7.28], [9.07, 7.6, 5.33], [7.71, 1.49, 4.54], [0.67, 9.51, 5.53], [7.25, 10.72, 11.33], [3.51, 9.6, 7.89], [3.8, 5.2, 1.91], [5.07, 1.63, 2.26], [7.39, 4.81, 2.07], [9.92, 10.09, 2.9], [1.57, 11.3, 2.19], [1.73, 2.84, 0.65], [9.84, 8.43, 11.15], [2.95, 6.46, 7.77], [4.06, 0.95, 5.08], [4.02, 0.6, 10.33], [7.96, 5.75, 10.25], [6.32, 9.79, 5.14], [1.08, 7.38, 2.92], [1.83, 7.56, 11.07], [5.1, 7.26, 10.72], [4.29, 9.58, 1.8], [11.31, 1.56, 4.7], [9.99, 1.78, 1.52], [4.56, 3.83, 10.2], [10.72, 5.32, 0.93], [9.12, 3.89, 7.18], [9.52, 2.17, 9.81], [9.7, 11.01, 7.74], [7.31, 7.95, 2.36], [11.15, 7.49, 8.17], [5.74, 4.09, 4.87], [4.05, 7.26, 4.58]]}}, "density": {"method": "The volume that VASP's r²SCAN+rVV10 gave after the learned potential's quench.", "known_error": "It was 4% from the measured density (root mean square) in 45 oxide glasses and dense films.", "g_per_cm3": 5.03}, "thermal_conductivity": {"method": "Calculated by the harmonic theory of Allen and Feldman, in r²SCAN+rVV10 without spin, by our plane-wave PAW DFT code. That relaxed the cell's atoms again at its volume, to 0.003 eV/Å, and found its force constants by perturbation theory, at 500 eV and Γ. They were interpolated to 4×4×4 wavevectors, with the long-ranged forces of the Born charges. A mode's diffusivity sums its couplings to the others by the heat flux, and we gave that sum's delta function a Gaussian's standard deviation of 0.99 meV, which is four spacings of the lower half of the modes. The modes have Bose–Einstein statistics, and the structure is frozen at every temperature. Anharmonicity, the long free paths of sound waves, any electrons' heat and a film's interfaces are left out.", "known_error": "It usually reads low, and it failed its check on films. For about 55 bulk oxide glasses at room temperature, it gave a median 0.8 of the measured value, and 0.65 to 1.1 for eight in ten. About a quarter of those were measured as diffusivities, which we multiplied by our own heat capacities. For 19 oxide and nitride films the median was 0.8 too, but that range was 0.5 to 1.6, and it predicted the changes between one laboratory's films no better than assuming none. In–Zn and In–Ga–Zn oxides read 0.45 to 0.75, and no oxide of Hf or Zr could be checked. Other temperatures are nearly unchecked, and the cold values can be much lower still, as Si₃N₄'s was at 100 K.", "at_300_k_w_per_m_k": 0.911, "along_x_y_and_z_at_300_k_w_per_m_k": [0.921, 0.909, 0.902], "by_temperature_w_per_m_k": {"100 K": 0.503, "150 K": 0.679, "200 K": 0.791, "250 K": 0.863, "300 K": 0.911, "400 K": 0.966, "500 K": 0.995, "600 K": 1.01}}, "dielectric_response": {"method": "Perturbation theory in r²SCAN+rVV10 by our DFT code, on a shifted 2×2×2 mesh, with the ions' part from the harmonic modes at Γ. One soft mode can dominate that part in a cell.", "known_error": "These weren't themselves checked against measurements. In 356 oxide cells both constants were a median 2% above those of a method in VASP, whose static constant erred by about 25% against measured oxides. That one was 1.6 to 1.8 times too high for five of nine films with much La or Zr, and only 0.4 to 0.6 of the four highest measured constants, those of Nb₂O₅, SrTa₂O₆, LaLuO₃ and a bismuth borate.", "electronic_dielectric_constant": 3.88, "static_dielectric_constant": 17.2, "mean_born_charges_e": {"O": -2.44, "Y": 3.66}}, "notes_on_the_results": {"remarks": ["3 of the 6 melts showed Bragg peaks at first, and ended amorphous only when cooled again, faster.", "1 of the 6 melts ended with crystallites or stacked layers, and is left out."]}, "run_times": ["r²SCAN+rVV10 relaxation, perturbation theory with a field and Allen–Feldman sums in our DFT code (100 atoms): 550 s on 16 vCPUs (AMD EPYC)."]}